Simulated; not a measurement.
{"formula": "Ag8TiS6", "space_group": "Pna2_1", "property": "surface energy and band edges", "of": {"face": "(1 0 0)", "termination": "half a plane of S, with Ag at 0.20 Å, Ag at 0.67 Å, 2 Ag at 1.29 Å, AgTiS4 at 1.85 Å, 2 Ag at 3.43 Å, Ag at 3.57 Å, S at 3.68 Å, S at 3.84 Å, Ag at 3.95 Å, 2 Ag at 4.09 Å, AgTiS4 at 5.68 Å, 2 Ag at 6.24 Å, Ag at 6.86 Å, Ag at 7.33 Å, 2 S at 7.56 Å and Ag at 7.79 Å beneath it as cut"}, "method": {"name": "r²SCAN on a slab", "program": "dft"}, "notes": ["The cut leaves half of one plane on each side, and a face that ends in a whole plane can have very different values.", "The cut breaks 10.0 Ag–S (2.55 to 2.82 Å) bonds per nm², besides 5.0 Ag–Ag (2.96 to 3.22 Å) and 5.0 Ag–S (3.29 to 3.32 Å) contacts, for the two new faces together.", "The slab is bare and stoichiometric. A learned potential (PET-OMat) chose its cut and starting positions, from which r²SCAN relaxed it, with its middle held.", "The remaining notes are on the crystal's structure and ground state.", "r²SCAN puts Cu's and Ag's filled d levels too high, so such a compound's gap is typically 0.6 to 1.1 eV too narrow, and can close."], "caution": "Some of these results are doubtful; see the notes after them.", "structure": {"cell": {"a": 15.195, "b": 7.483, "c": 10.641}, "sites": [["Ag", "4a", 0.0153, 0.0061, 0], ["Ag", "4a", 0.0464, 0.2232, 0.2279], ["Ag", "4a", 0.0847, 0.6079, 0.5602], ["Ag", "4a", 0.0895, 0.5673, 0.9076], ["Ag", "4a", 0.1268, 0.2295, 0.7587], ["Ag", "4a", 0.2281, 1.0107, 0.9452], ["Ag", "4a", 0.2282, 0.8816, 0.5591], ["Ag", "4a", 0.2377, 0.5537, 0.7284], ["Ti", "4a", 0.1251, 0.7412, 0.2327], ["S", "4a", 0.0024, 0.7176, 0.1099], ["S", "4a", 0.1272, -0.0155, 0.3631], ["S", "4a", 0.1241, 0.8027, 0.7478], ["S", "4a", 0.1192, 0.2623, -0.0038], ["S", "4a", 0.121, 0.4856, 0.347], ["S", "4a", 0.2448, 0.7399, 0.1023]], "relaxed_in": "r²SCAN", "starting_structure": "a measured one from the Crystallography Open Database", "slab": {"atoms": 60, "thickness_A": 15.2, "surface_cell": {"a": 7.48, "b": 10.64, "gamma": 90.0}}}, "values": {"surface_energy_J_per_m2": null, "ionisation_energy_eV": null, "electron_affinity_eV": null}, "ground_state": {"method": "r²SCAN", "program": "dft", "energy_above_hull_meV_per_atom": 4, "magnetic_order": "none"}, "notes_on_the_results": {"notes": ["More than 3.5 Å below the face, neighbouring atoms move 0.9 Å against each other as the slab relaxes, so it may no longer be a piece of this crystal. So its figures are unreliable, and none is given as a value.", "The remaining notes are on the crystal's structure and ground state.", "The crystal's relaxation moved far from the starting structure."], "on_the_method": {"known_error": "None applies, since it gives no value."}}, "run_times": {"this_property": ["The learned potential PET-OMat, first guess at the structure, which DFT may not use (60 atoms): 23 s on 4 vCPUs (AMD EPYC).", "The learned potential PET-OMat, screening and relaxations of candidate slabs, 5 runs: from 3.3 min (at most 128 atoms, 1 face) to 16 min (at most 128 atoms, 9 faces) on 16 vCPUs, summing to 37 min.", "r²SCAN relaxation in a fixed cell, 4 runs (cell with vacuum): from 2.3 min (60 atoms, 9 k-points, 10 steps) to 5.9 min (120 atoms, 6 k-points, 9 steps) on 16 vCPUs, summing to 14 min.", "r²SCAN single point, 15 runs: from 45 s (60 atoms, 30 k-points) to 15 min (120 atoms, 32 k-points, cell with vacuum) on 16 vCPUs, summing to 63 min.", "r²SCAN single point (180 atoms, 24 k-points, cell with vacuum): 26 min on 32 vCPUs (Intel Xeon).", "r²SCAN single point with band energies, 2 runs (60 atoms, bands at 1 k-point): 17 s (12 k-points) and 30 s (16 k-points) on 16 vCPUs (AMD EPYC).", "HSE06 single point with band energies (60 atoms, 4 k-points, bands at 1 k-point): 70 s on 32 vCPUs (AMD EPYC).", "Together these used 45 vCPU-hours.", "These runs were for 7 cuts of its faces together."]}}